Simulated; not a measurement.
{"formula": "Cs2PdAs2", "space_group": "Cmcm", "property": "spin–orbit splittings at the band edges", "method": {"name": "r²SCAN with spin–orbit coupling", "program": "dft", "known_error": "In our tests on 11 semiconductors with no atom heavier than tellurium, r²SCAN's split-off energies were typically 5% under the measured ones (in Carrier and Wei, arXiv:cond-mat/0403409), while its gaps are usually too narrow, and its spin splittings have had only one test against measurement (Sakano et al., arXiv:1205.3005)."}, "notes": ["The bands, and so the gap, were made self-consistent with spin–orbit coupling, with no atom moved.", "The crystal has an inversion, which with time reversal keeps every level twofold, so no band's spins are split.", "Coordinates of k are in the reciprocal axes of the conventional cell."], "caution": "The crystal's structure or ground state is in some doubt; see the notes after the results.", "values": {"r²SCAN_gap_without_the_coupling_eV": 1.0, "r²SCAN_gap_with_the_coupling_eV": 0.99, "valence_top_at": "Γ", "conduction_bottom_at": "near k = (0.57, 0, 0.3)", "valence_spin_splitting_meV": 0, "valence_spin_splitting_coefficient_α_eV_Å": 0, "conduction_spin_splitting_meV": 0, "conduction_spin_splitting_coefficient_α_eV_Å": 0}, "structure": {"cell": {"a": 6.997, "b": 14.956, "c": 6.332}, "sites": [["Cs", "4c", 0, 0.2081, 0.25], ["Cs", "4c", 0, 0.5893, 0.25], ["Pd", "4a", 0, 0, 0], ["As", "8g", 0.1714, 0.8979, 0.25]], "relaxed_in": "r²SCAN+rVV10", "starting_structure": "a calculated one from the Materials Project"}, "ground_state": {"method": "r²SCAN+rVV10", "program": "dft", "energy_above_hull_meV_per_atom": 0, "magnetic_order": "none"}, "notes_on_the_results": {"notes": ["Without the coupling, neither edge is a threefold level that lies clear of the other bands, so no split-off energy is given.", "The remaining notes are on the crystal's structure and ground state.", "At its size, the gap in r²SCAN+rVV10 is typically 20 to 40% too narrow, by our tests, and can be under half the real one."]}, "run_times": {"this_property": ["r²SCAN single point, 2 runs (10 atoms): 9 s (36 k-points) and 14 s (120 k-points) on 4 vCPUs (AMD EPYC).", "r²SCAN single point with band energies, 3 runs (10 atoms, 36 k-points): from 7 s (bands at 15 k-points) to 12 s (bands at 52 k-points) on 4 vCPUs (AMD EPYC), summing to 30 s.", "r²SCAN+SOC single point with band energies (10 atoms, 36 k-points, with a search for the band edges over many further k-points): 10 s on 16 vCPUs (AMD EPYC).", "Together these used 6.2 vCPU-minutes."]}}